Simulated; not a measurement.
{"material": "amorphous SiO₂/largely crystalline HfO₂ with an oxide layer of Ta", "family": "dipole layers between amorphous silica and largely crystalline hafnia", "design": {"dopant": "Ta", "codopant": null, "share": 50}, "added_cations_1e14_per_cm2": {"Ta": 7.26}, "method": "Learned potentials made this structure. NEP89 quenched the two films, and PET-MAD relaxed them, and then, with every mass set to 25 u, melted the middle of the stack at 5000 K, held it at 3200 K for 4.5 ps, cooled it to 1400 K in 9 ps and then to 100 K, and relaxed it. r²SCAN at 500 eV (PAW, Γ point, dipole correction) then relaxed it for up to 12 steps, towards 0.12 eV/Å. Atoms tagged 0 stayed where the potentials put them, and those tagged 2 moved as one body. The undoped stacks' and crystalline oxides' values were calculated beforehand in the DFT code, with the same PAW files. A threshold shift is the vacuum step of a blank, which is the same stack with a layer of HfO₂, less this stack's.", "check_against_measurements": "This method missed its check: for six elements, differences between mean shifts were 0.32 V off, where 0.25 was allowed and predicting no change gives 0.44. That supports a large change's direction, and not its size. The other quantities are unchecked.", "limits": "There is no silicon channel, gate metal or fixed charge, and the layer was put at the interface by hand. The potentials have no explicit long-range electrostatics. PET-MAD's energies favour large dipoles more than r²SCAN's do, so it probably exaggerates differences between layers. The slab's free faces can set its gap. The melt's height is fixed by an assumed volume for each oxide, which the added thickness mostly repeats.", "note": "This is one small glass. Its step scatters from glass to glass by 0.6 to 1.2 V, depending on the layer, so only the mean of many is a prediction. A state's shares are as the DFT code divides it among the atoms, and another division would give other shares.", "zero_of_the_shifts": "The blank only adds HfO₂ to HfO₂, which should shift nothing, yet its vacuum step lies 0.26 ± 0.05 V from that of the stack with no layer, for an unknown cause. So the zero of these shifts is unsure by about that much, and those from the blank were mostly more negative than the measured ones. This layer's mean shift is negative from the blank and positive from the stack with no layer, so the calculation doesn't show which way it moves a threshold.", "threshold_shift_of_all_cells_V": {"mean": -0.119, "standard_error": 0.067, "cells": 127, "mean_from_the_stack_with_no_layer": 0.142}, "r2SCAN": {"vacuum_step_hafnia_less_silica_eV": -2.98, "slab_gap_eV": 0.725, "highest_filled_state_shares": {"O": 0.93, "Si": 0.07, "Hf": 0.0, "Ta": 0.0}, "lowest_empty_state_shares": {"O": 0.33, "Si": 0.0, "Hf": 0.02, "Ta": 0.64}, "threshold_shift_V": 1.409, "largest_force_left_eV_per_angstrom": 0.06, "dopants": {"Ta": {"effective_coordination_number": 4.6, "oxygen_bond_angstrom": 1.918, "share_of_its_oxygens_on_Si": 0.25, "share_of_its_oxygens_on_Hf": 0.43}}, "Si_O_Si_bridges": 44, "oxygens_on_one_Si": 8, "O_O_bonds": 0}, "structure_from_the_learned_potentials": {"cell_angstrom": [10.5, 10.5, 30.0], "elements": "O Si Si O O Si Si O O Si O O O O O O Si Si O O O O O Si O O O O O Si O O Si Si Si O O O O O Si O Si O O Si O Si O O O O O O Si Si Si O Si O Si O O O O O Si Si Si O O O O O O O Hf O O Hf Hf O Hf O Hf O O Hf O O O Hf O O Hf O Hf O O Hf O O O O Hf O O O Hf Hf O O O Hf O Hf O Hf O O O Hf O Hf O Hf O O O Hf O O Hf O O Hf O Hf O O O Hf O O O O O Ta Ta O Ta Ta O O O O O O O O O O Ta O O Ta Ta Ta O O O O", "tags": "0111011010010010000011001111000001011000110100110100011000110100110110001221211212112121121222211112112222122112222121112112211212111221221121221111111111111111111111111111", "positions_angstrom": [[3.617, 1.126, 7.514], [1.558, 1.3, 10.945], [6.786, 1.584, 11.233], [8.06, 0.984, 10.448], [2.63, 7.328, 5.688], [6.92, 5.977, 11.836], [2.79, 3.334, 12.903], [6.095, 4.151, 5.925], [8.707, 7.825, 15.251], [1.507, 3.139, 6.31], [9.418, 0.23, 6.141], [1.776, 8.304, 10.0], [2.141, 4.634, 6.071], [0.182, 6.115, 6.133], [6.018, 2.619, 10.239], [10.441, 2.784, 5.978], [6.279, 2.517, 6.115], [1.749, 6.162, 6.464], [7.219, 9.412, 6.993], [8.988, 1.961, 8.064], [2.386, 3.546, 14.476], [7.009, 2.478, 12.597], [2.459, 2.173, 5.414], [8.832, 9.543, 7.094], [5.919, 4.826, 12.346], [4.035, 8.714, 11.047], [7.597, 6.559, 13.196], [1.726, 7.968, 12.51], [9.32, 8.074, 6.698], [2.61, 7.685, 8.783], [4.846, 8.746, 6.454], [6.202, 2.205, 7.714], [6.778, 5.261, 6.915], [8.26, 7.925, 13.698], [9.443, 6.507, 7.069], [0.149, 1.154, 10.172], [5.881, 3.634, 14.734], [1.699, 2.822, 7.905], [9.465, 6.393, 8.701], [7.808, 2.2, 5.663], [0.271, 7.202, 12.436], [5.889, 7.051, 11.22], [3.26, 8.761, 6.231], [10.016, 4.019, 9.969], [5.09, 1.649, 5.398], [9.194, 1.832, 6.44], [2.798, 1.594, 9.956], [2.422, 8.891, 11.349], [9.324, 9.931, 8.593], [8.022, 5.589, 10.773], [3.969, 6.852, 9.097], [2.619, 8.9, 7.709], [6.53, 4.688, 8.415], [1.935, 10.385, 11.643], [5.792, 3.438, 13.104], [3.077, 2.262, 8.541], [6.088, 8.315, 7.36], [6.265, 6.781, 6.87], [9.536, 5.501, 10.084], [1.71, 2.432, 12.112], [3.602, 1.123, 5.883], [4.324, 2.78, 12.783], [8.343, 5.433, 6.57], [1.749, 6.509, 8.071], [5.863, 0.38, 11.989], [9.592, 8.258, 12.84], [5.746, 3.326, 8.792], [9.275, 0.93, 9.318], [4.983, 7.723, 10.1], [5.972, 8.356, 8.993], [3.092, 10.142, 5.381], [4.138, 3.494, 8.641], [5.775, 0.824, 14.997], [0.354, 7.906, 22.596], [0.402, 9.658, 24.551], [9.471, 9.616, 20.629], [1.768, 9.656, 23.076], [1.641, 7.815, 19.003], [4.386, 2.611, 17.225], [7.017, 2.649, 23.094], [0.13, 7.921, 20.415], [5.606, 0.904, 22.606], [7.918, 2.598, 19.242], [4.293, 2.755, 20.653], [9.609, 4.4, 24.186], [3.518, 9.248, 17.146], [8.461, 9.654, 24.616], [0.117, 4.341, 20.469], [3.125, 6.983, 14.857], [8.129, 4.399, 22.808], [6.735, 6.12, 21.026], [7.017, 6.15, 23.094], [3.204, 9.654, 24.61], [8.463, 6.153, 24.616], [1.768, 2.655, 23.073], [6.755, 9.648, 20.942], [5.54, 7.805, 20.571], [9.193, 0.962, 18.833], [6.942, 4.488, 19.034], [7.02, 9.651, 23.09], [1.524, 9.691, 20.877], [5.1, 8.568, 15.371], [5.647, 2.649, 24.567], [5.602, 4.399, 22.608], [1.767, 6.156, 23.076], [2.883, 7.906, 22.792], [9.509, 6.164, 20.207], [8.132, 7.901, 22.803], [9.607, 7.902, 24.186], [5.49, 4.483, 20.518], [1.511, 2.542, 17.634], [5.603, 7.895, 22.607], [8.462, 2.649, 24.619], [9.609, 0.903, 24.185], [5.648, 6.148, 24.567], [2.828, 9.559, 19.145], [0.352, 4.405, 22.594], [5.22, 0.9, 20.546], [9.464, 2.644, 20.719], [3.659, 0.909, 19.12], [0.404, 2.655, 24.552], [3.063, 2.846, 18.979], [6.763, 2.722, 20.954], [4.35, 4.403, 24.188], [5.647, 9.652, 24.557], [2.861, 6.181, 19.427], [1.468, 6.12, 20.966], [2.886, 0.904, 22.79], [9.447, 4.022, 18.621], [4.35, 7.902, 24.188], [4.191, 6.216, 20.895], [6.75, 6.624, 16.997], [0.109, 0.869, 20.399], [2.882, 4.408, 22.792], [0.403, 6.153, 24.552], [7.91, 9.774, 19.202], [0.356, 0.909, 22.594], [4.352, 0.902, 24.187], [4.265, 9.487, 20.568], [1.518, 2.622, 20.611], [8.134, 0.902, 22.8], [8.111, 6.095, 18.634], [3.205, 2.655, 24.603], [3.205, 6.156, 24.607], [3.642, 9.752, 13.78], [2.729, 4.958, 12.589], [1.437, 4.683, 18.845], [0.53, 0.863, 16.811], [2.952, 8.891, 15.404], [4.414, 7.581, 18.701], [0.299, 4.052, 17.187], [5.525, 10.051, 13.672], [1.131, 0.202, 18.56], [4.061, 4.618, 18.931], [9.409, 8.241, 18.482], [7.316, 2.573, 17.15], [10.461, 6.448, 11.091], [6.627, 0.942, 19.143], [10.122, 2.555, 16.205], [6.817, 9.528, 17.371], [7.131, 9.081, 13.587], [7.014, 7.813, 19.177], [5.693, 8.112, 17.16], [1.809, 0.15, 15.691], [1.176, 8.105, 15.972], [5.825, 2.391, 16.156], [9.956, 7.979, 16.622], [2.061, 5.513, 14.336], [9.801, 9.97, 16.538], [1.365, 5.136, 16.111], [0.411, 6.14, 13.698], [9.653, 6.053, 17.164]]}, "structure_after_r2SCAN": {"cell_angstrom": [10.5, 10.5, 30.0], "elements": "O Si Si O O Si Si O O Si O O O O O O Si Si O O O O O Si O O O O O Si O O Si Si Si O O O O O Si O Si O O Si O Si O O O O O O Si Si Si O Si O Si O O O O O Si Si Si O O O O O O O Hf O O Hf Hf O Hf O Hf O O Hf O O O Hf O O Hf O Hf O O Hf O O O O Hf O O O Hf Hf O O O Hf O Hf O Hf O O O Hf O Hf O Hf O O O Hf O O Hf O O Hf O Hf O O O Hf O O O O O Ta Ta O Ta Ta O O O O O O O O O O Ta O O Ta Ta Ta O O O O", "tags": "0111011010010010000011001111000001011000110100110100011000110100110110001221211212112121121222211112112222122112222121112112211212111221221121221111111111111111111111111111", "positions_angstrom": [[3.617, 1.126, 7.514], [1.604, 1.253, 10.931], [6.866, 1.597, 11.162], [8.136, 0.988, 10.425], [2.63, 7.328, 5.688], [6.995, 5.96, 11.774], [2.906, 3.273, 12.826], [6.095, 4.151, 5.925], [8.828, 7.806, 15.113], [1.507, 3.139, 6.31], [9.418, 0.23, 6.141], [1.806, 8.316, 10.012], [2.141, 4.634, 6.071], [0.182, 6.115, 6.133], [6.052, 2.64, 10.234], [10.441, 2.784, 5.978], [6.279, 2.517, 6.115], [1.749, 6.162, 6.464], [7.219, 9.412, 6.993], [8.988, 1.961, 8.064], [2.517, 3.528, 14.395], [7.116, 2.449, 12.544], [2.459, 2.173, 5.414], [8.832, 9.543, 7.094], [5.997, 4.804, 12.287], [4.101, 8.706, 11.047], [7.637, 6.573, 13.144], [1.882, 7.86, 12.494], [9.32, 8.074, 6.698], [2.61, 7.685, 8.783], [4.846, 8.746, 6.454], [6.202, 2.205, 7.714], [6.778, 5.261, 6.915], [8.409, 7.909, 13.544], [9.443, 6.507, 7.069], [0.208, 1.094, 10.156], [6.047, 3.626, 14.653], [1.699, 2.822, 7.905], [9.465, 6.393, 8.701], [7.808, 2.2, 5.663], [0.428, 7.066, 12.344], [5.932, 7.013, 11.176], [3.26, 8.761, 6.231], [10.04, 3.922, 9.875], [5.09, 1.649, 5.398], [9.194, 1.832, 6.44], [2.842, 1.552, 9.948], [2.494, 8.875, 11.346], [9.324, 9.931, 8.593], [8.132, 5.576, 10.772], [3.969, 6.852, 9.097], [2.619, 8.9, 7.709], [6.53, 4.688, 8.415], [1.974, 10.349, 11.673], [5.901, 3.412, 13.027], [3.077, 2.262, 8.541], [6.088, 8.315, 7.36], [6.265, 6.781, 6.87], [9.619, 5.393, 10.011], [1.783, 2.385, 12.099], [3.602, 1.123, 5.883], [4.441, 2.724, 12.742], [8.343, 5.433, 6.57], [1.749, 6.509, 8.071], [5.938, 0.377, 11.854], [9.766, 8.147, 12.711], [5.746, 3.326, 8.792], [9.33, 0.936, 9.292], [5.006, 7.695, 10.082], [5.972, 8.356, 8.993], [3.092, 10.142, 5.381], [4.138, 3.494, 8.641], [6.002, 0.763, 14.819], [0.705, 7.782, 22.361], [0.754, 9.533, 24.316], [9.821, 9.518, 20.387], [2.119, 9.531, 22.841], [1.986, 7.697, 18.784], [4.675, 2.469, 17.063], [7.368, 2.525, 22.86], [0.471, 7.802, 20.174], [5.957, 0.78, 22.371], [8.261, 2.484, 18.996], [4.637, 2.627, 20.425], [9.96, 4.276, 23.952], [3.859, 9.107, 16.927], [8.812, 9.529, 24.381], [0.451, 4.23, 20.248], [3.433, 6.908, 14.745], [8.48, 4.274, 22.573], [7.084, 5.978, 20.795], [7.368, 6.026, 22.859], [3.555, 9.53, 24.376], [8.814, 6.029, 24.381], [2.119, 2.53, 22.838], [7.103, 9.549, 20.714], [5.902, 7.686, 20.335], [9.579, 0.87, 18.546], [7.265, 4.355, 18.806], [7.371, 9.527, 22.855], [1.88, 9.561, 20.665], [5.409, 8.499, 15.089], [5.998, 2.525, 24.332], [5.953, 4.274, 22.373], [2.118, 6.032, 22.841], [3.234, 7.782, 22.557], [9.86, 6.052, 19.981], [8.483, 7.777, 22.568], [9.958, 7.778, 23.951], [5.821, 4.355, 20.287], [1.757, 2.422, 17.509], [5.954, 7.77, 22.372], [8.813, 2.524, 24.385], [9.96, 0.778, 23.95], [5.999, 6.023, 24.332], [3.171, 9.445, 18.941], [0.703, 4.28, 22.36], [5.577, 0.773, 20.315], [9.806, 2.517, 20.483], [4.007, 0.778, 18.916], [0.755, 2.531, 24.317], [3.395, 2.712, 18.761], [7.108, 2.595, 20.722], [4.701, 4.279, 23.953], [5.998, 9.527, 24.322], [3.207, 6.062, 19.203], [1.822, 6.008, 20.743], [3.237, 0.779, 22.555], [9.778, 3.932, 18.417], [4.702, 7.778, 23.953], [4.544, 6.097, 20.666], [6.99, 6.509, 16.849], [0.469, 0.76, 20.169], [3.232, 4.283, 22.557], [0.754, 6.029, 24.318], [8.261, 9.646, 18.966], [0.708, 0.785, 22.359], [4.703, 0.778, 23.952], [4.62, 9.359, 20.354], [1.865, 2.495, 20.433], [8.485, 0.777, 22.565], [8.418, 5.973, 18.41], [3.556, 2.53, 24.368], [3.556, 6.032, 24.373], [3.817, 9.703, 13.643], [2.89, 4.897, 12.48], [1.768, 4.566, 18.656], [0.746, 0.77, 16.671], [3.182, 8.797, 15.206], [4.755, 7.47, 18.488], [0.621, 3.966, 16.983], [5.723, 9.988, 13.499], [1.471, 0.07, 18.378], [4.39, 4.491, 18.716], [9.766, 8.121, 18.259], [7.64, 2.46, 16.933], [10.636, 6.297, 11.018], [6.999, 0.82, 18.92], [10.45, 2.489, 15.986], [7.068, 9.389, 17.196], [7.404, 9.161, 13.362], [7.439, 7.7, 19.037], [5.935, 8.011, 16.877], [2.052, 0.048, 15.598], [1.399, 8.024, 15.698], [6.112, 2.301, 15.978], [10.19, 7.876, 16.373], [2.271, 5.5, 14.204], [10.047, 9.858, 16.347], [1.71, 5.153, 16.042], [0.559, 6.042, 13.649], [9.885, 5.94, 16.909]]}, "run_times": ["melt and quench of 2 cells with the learned potential PET-MAD, 64 runs (172 atoms): 2,169 to 5,211 s each on 4 vCPUs (AMD EPYC, Intel Xeon).", "r²SCAN relaxation, 128 runs (172 atoms): 123 to 933 s each on 16 vCPUs (AMD EPYC, Intel Xeon).", "HSE06 single point, 4 runs (172 atoms): 501 to 856 s each on 16 vCPUs (AMD EPYC, Intel Xeon)."]}